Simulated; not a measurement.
{"formula": "Ti6CoAl2", "space_group": "P-62m", "property": "magnetic ground state among collinear orders", "method": {"name": "r²SCAN", "program": "dft", "known_error": "On metals of V to Ni other than oxides and halides in our tests, it told rightly whether a magnet has a net moment or is an antiferromagnet in 82 of 96, made strong magnets' net moments 14% too large on average, and gave moments to 13 of 22 that have no magnetic order. Its competing phases and elements may have used any of our builds. Put on one zero, their energies agreed within 0.13 meV per atom in nine of ten, but about one magnetic run in fifty ended in another state."}, "notes": ["The moments are spins alone, and a site's is that within a sphere whose radius is about 0.4 of its atom's shortest bond.", "A label such as Ti1 counts that element's sites, in the structure's order.", "The polarisation is averaged over about 0.1 eV.", "Moments that are too large can reverse the polarisation's sign, as they do in iron.", "r²SCAN puts the magnetic metals Cr, Fe and Co too low in energy beside many of their compounds, so one that has been made can seem unstable, most of all where that element is among its competing phases.", "In our tests r²SCAN made most magnetic metals' net moments too large, a few by over half. A weak moment can be several times too large, and even a large one may not be real."], "caution": "Some of these results are doubtful; see the notes after them.", "values": {"magnetic_order": "ferrimagnetic", "kind_of_order_is_decided_in_this_method": true, "net_moment_μB_per_formula_unit": 0.06, "magnetisation_T": 0.005, "site_moments_μB": {"Ti1": [0.67, -0.67, 0.47, -0.47], "Ti2": -0.06, "Co": [0.36, 0.32]}, "spin_polarisation_at_fermi_level_percent": 0, "list_of_orders": [{"order": "the ground state's order (spins opposed in half of the Co–Ti1 pairs at 2.91 Å and none of the Co–Co pairs at 7.41 Å)", "energy_meV_per_magnetic_atom": -12.4}, {"order": "no moments", "energy_meV_per_magnetic_atom": 0}]}, "structure": {"cell": {"a": 7.42, "c": 3.045}, "sites": [["Ti", "3f", 0.3921, 0, 0], ["Ti", "3g", 0.7473, 0, 0.5], ["Co", "1a", 0, 0, 0], ["Al", "2d", "1/3", "2/3", 0.5]], "relaxed_in": "r²SCAN", "starting_structure": "a calculated one from the Alexandria database"}, "ground_state": {"method": "r²SCAN", "program": "dft", "energy_above_hull_meV_per_atom": 43}, "notes_on_the_results": {"notes": ["By their coarse meshes of k-points, the list's energies can be several meV off.", "Spins are opposed in 1/3 of the Co–Ti1 pairs at 2.91 Å and in all of the Ti1–Ti1 pairs at 3.05 Å.", "This is the lowest state found from six collinear starts. The list's distances and energies, per magnetic atom, are from rougher runs with fewer k-points, on the structure relaxed from parallel spins. With the two compared states relaxed and with the full k-points, this state lies 14.0 meV per magnetic atom below the state without moments. The atoms that count as magnetic here are half of the Ti and half of the Co."]}}